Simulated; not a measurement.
{"what": "The passage of one Ne atom from the gas through graphene with a 16-atom hole (four rings, fused as in pyrene) whose 10 rim atoms are replaced by O.", "series": ["Gases through graphene with a 16-atom hole (four rings, fused as in pyrene) whose 10 rim atoms are replaced by O (the gas changes)", "Ne through openings in graphene (the opening changes)"], "method": "Plane-wave PAW DFT in VASP 6.6.1, with Gaussian smearing of 0.05 eV, and a correction of the energy for the cell's dipole. Structures, and every value that names no other method, are from r²SCAN+rVV10 on a shifted 2×2 k-mesh, at its own lattice constant. Structures, paths and vibrations are on quicker settings (450 eV, coarser grids and softer datasets), and the values under energies are single points at 500 eV. At each minimum and top the next lower total moment was tried too. So was the next higher, if the free guest and the empty sheet have that much, if moments were opposed, or if the gap for turning a spin was under 1.2 eV. Where a low-lying state had two or more unpaired electrons on separate atoms, one start with those opposed was tried as well. The values of HSE06+D3(BJ), rev-vdW-DF2, RPBE+D3(0) are single points at those structures, from r²SCAN+rVV10's lowest spin state and any of another total within 0.4 eV, and not their own minima or saddles. D3 is added by the library dftd3, with no three-body term. Each value under energies includes the change that r²SCAN+rVV10 gave on a shifted 4×4 k-mesh. The periodic cell is neutral, with one guest, and the sheet free-standing, with no substrate or field. Spin is collinear, with no spin–orbit coupling. Energies are static, with no zero-point or thermal terms, except where they say so.", "search": "The learned potential PET-MAD-S 1.6 proposed the structures. It relaxed the gas from 36 random places and turns within the sheet, each at a fixed height and within 4.1 Å of the defect's middle, and from ten above it. From 2 of the lowest of those in which the gas and the sheet stayed whole, it pulled the gas out to both sides, which gave 2 whole ways through. r²SCAN+rVV10 followed the lowest from end to end, by our own optimiser: each image was relaxed across the path, with a spring to its proposed place, and the saddles of any highest humps were then converged with no spring. A saddle's order was tested only in the gas's own vibrations. Minima were relaxed in r²SCAN+rVV10 with every atom free and the cell fixed. No way was tried on which the gas comes out in pieces or changes atoms with the sheet, and reactions weren't searched for, so a lower route or minimum may exist.", "lab_check": "This kind missed four of its five marks against measurements, in r²SCAN+rVV10, one of them only for want of two rates. The barriers out of bilayer silica's cage for Ar, Kr and Xe are 1% under, 11% over and 22% over those that we infer from release temperatures on Ru (Zhong et al., Adv. Funct. Mater. 29, 1806583), so their rise from Ar to Xe is 57% too steep. Ten wells on graphene are 19% deeper in all than values scaled from graphite's, and neon's twice as deep. Three wells' heights are within 4%. Of twelve measured limits on rates through perfect sheets, ten are met, and for two we have no rate. We found no measured barrier for a known vacancy, boundary or hole, so those are unchecked.", "known_errors": "The search can miss a lower path or minimum. Eight random cases were searched again, harder and from another seed: seven gave the same within 2 meV, and one a top 16% higher. In cells 1.8 times as large, three cases on graphene and h-BN had tops and wells within 7%. The other functionals are at the main one's lattice constant, so part of their spread is strain. In graphene and h-BN, RPBE gains about 0.8 eV for each Å by which the sheet's bonds lengthen in all, which can be most of a low barrier, and rev-vdW-DF2 a third of that. On the chalcogenides that turns the relaxations' noise into up to 0.01 eV, or all of helium's well. ", "definitions": "Energies count from the free, relaxed gas and the empty sheet, unless they say otherwise. The path runs from above the sheet to below it. A height is that of the gas's centre of mass over the sheet's middle plane, as that lies about the opening. A well is a minimum in which the gas is whole, and none of its atoms lies within 1.2 times their covalent radii's sum of one of the sheet's. A minimum that fails that test counts as bonded, but for a noble gas's. The energy that is simply called the well's is that of the lowest before the path's first hump, or where the faces are alike, of any deeper one after its last, whose mirror image would come first. One within the opening is any between the first and last humps, and can lie outside the sheet. The contacts are the shortest, and the tightest for the atoms' covalent radii, and needn't be whole shells. An element's widening is the mean move, away from the gas and within the sheet's plane, of its atom that is nearest to the gas and any up to 0.3 Å further.", "empty_sheet": {"cell": "C102O10", "lattice_constant_A": 2.456, "faces_are_alike": true, "widest_straight_channel_radius_to_the_nuclei_A": 3.94, "buckling_A": 0.0, "cell_moment_muB": 0, "about": "This is the lowest form that was found from starts near the plain cut. One whose atoms have hopped to other sites could be lower.", "largest_move_as_the_opening_relaxed_A": 0.09}, "free_gas": {"moment_muB": 0}, "outcome": "In r²SCAN+rVV10 the path's images show no hump of over 0.02 eV, so no saddle was climbed.", "energies": {"well_over_the_free_gas_eV": {"r²SCAN+rVV10": -0.048, "HSE06+D3(BJ)": -0.03, "rev-vdW-DF2": -0.033, "RPBE+D3(0)": -0.042}}, "agreement": {"well_over_the_free_gas": "The 4 functionals span 0.018 eV (38% of r²SCAN+rVV10's value), and agree on the sign."}, "well": {"height_A": 0.85, "from_the_axis_A": 1.83, "closest_contacts_A": ["Ne to O 3.12", "Ne to O 3.12", "Ne to O 3.19"], "bader_charge_e": -0.01, "largest_move_of_a_sheet_atom_A": 0.0, "cell_moment_muB": 0}, "path": {"about": "In r²SCAN+rVV10 on the quicker settings and the coarser mesh, with the smearing's entropy. Here energies count from the first image, in which the gas is already near the sheet, at about -0.01 eV from the free gas. The images include the saddles that were climbed. The others are only roughly relaxed, on springs, and can lie a few per cent over those. Of two humps that mirror each other only one was climbed.", "images_height_A": [3.0, 2.46, 1.91, 1.36, 0.82, 0.27, -0.27, -0.82, -1.36, -1.91, -2.46, -3.0], "images_eV": [0.0, 0.0, -0.01, -0.01, -0.02, -0.02, -0.02, -0.02, -0.01, -0.01, 0.0, 0.0]}, "structures": {"about": "Cartesian positions in Å, from r²SCAN+rVV10, of the guest and then of 30 of the sheet's atoms about its way.", "cell": [[19.648, 0.0, 0.0], [-9.824, 17.016, 0.0], [0.0, 0.0, 14.0]], "empty": ["O -1.75 3.91 0.00", "C 3.05 -6.00 0.00", "O 1.75 -3.91 0.00", "C 3.02 -4.57 0.00", "C -0.61 4.66 0.00", "O 0.53 3.90 0.00", "C 4.23 -3.85 0.00", "C 5.47 -4.58 0.00", "O 4.25 -2.45 0.00", "O 4.26 0.44 0.00", "C 5.47 -0.33 0.00", "O 3.11 2.41 0.00", "C 4.34 1.80 0.00", "C 1.81 4.55 0.00", "C 3.03 3.84 0.00", "C 5.45 -1.74 0.00", "C 6.70 -2.45 0.00", "C 6.72 0.36 0.00", "C 5.52 2.48 0.00", "C 4.27 4.59 0.00", "O -4.26 -0.44 0.00", "C -1.84 -5.99 0.00", "C -3.03 -3.84 0.00", "C -1.81 -4.55 0.00", "C -4.34 -1.80 0.00", "O -3.11 -2.41 0.00", "O -4.25 2.45 0.00", "C 0.61 -6.02 0.00", "O -0.53 -3.90 0.00", "C 0.61 -4.66 0.00"], "well": ["Ne 1.59 -0.92 0.85", "O -1.75 3.91 0.00", "C 3.05 -6.00 0.00", "O 1.75 -3.91 0.00", "C 3.02 -4.57 0.00", "C -0.61 4.66 0.00", "O 0.53 3.90 0.00", "C 4.23 -3.85 0.00", "C 5.47 -4.58 0.00", "O 4.25 -2.45 0.00", "O 4.26 0.44 0.00", "C 5.47 -0.33 0.00", "O 3.11 2.41 0.00", "C 4.34 1.80 0.00", "C 1.81 4.55 0.00", "C 3.03 3.84 0.00", "C 5.45 -1.74 0.00", "C 6.70 -2.45 0.00", "C 6.72 0.36 0.00", "C 5.52 2.48 0.00", "C 4.27 4.59 0.00", "O -4.26 -0.44 0.00", "C -1.84 -5.99 0.00", "C -3.03 -3.84 0.00", "C -1.81 -4.55 0.00", "C -4.34 -1.80 0.00", "O -3.11 -2.41 0.00", "O -4.25 2.45 0.00", "C 0.61 -6.02 0.00", "O -0.53 -3.90 0.00", "C 0.61 -4.66 0.00"]}, "run_times": ["r²SCAN+rVV10 relaxations of the perfect sheet's unit in VASP, at eight lattice constants (2 atoms): 292 s on 8 vCPUs (AMD EPYC).", "starting structures, relaxed by the learned potential PET-MAD-S 1.6, 2 runs (112 atoms): 82 to 288 s each on 4 vCPUs (AMD EPYC).", "r²SCAN+rVV10 relaxation in VASP, with any trials of other spin states, 6 runs (112 to 113 atoms): 4,247 to 12,838 s each on 16 vCPUs (AMD EPYC).", "a search for resting places and paths, by the learned potential PET-MAD-S 1.6 (113 atoms): 418 s on 8 vCPUs (AMD EPYC).", "r²SCAN+rVV10 relaxation of one image across its path, in VASP, 12 runs (113 atoms): 808 to 1,372 s each on 16 vCPUs (AMD EPYC, Intel Xeon).", "single points in VASP, with any trials of other spin states, by r²SCAN+rVV10, rev-vdW-DF2, RPBE+D3(0), 2 runs (112 to 113 atoms): 15,725 to 18,865 s each on 16 vCPUs (AMD EPYC).", "single points in VASP, with any trials of other spin states, by r²SCAN+rVV10, HSE06+D3(BJ), 2 runs (112 to 113 atoms): 8,677 to 14,305 s each on 32 vCPUs (AMD EPYC).", "single points in VASP, with any trials of other spin states, by r²SCAN+rVV10, rev-vdW-DF2, RPBE+D3(0) (1 atoms): 251 s on 8 vCPUs (AMD EPYC).", "single points in VASP, with any trials of other spin states, by r²SCAN+rVV10, HSE06+D3(BJ) (1 atoms): 177 s on 8 vCPUs (Intel Xeon).", "single points in VASP, with any trials of other spin states, by r²SCAN+rVV10 (1 atoms): 58 s on 8 vCPUs (AMD EPYC)."]}